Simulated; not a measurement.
{"formula": "Si2Te3", "space_group": "P-31m", "property": "plasma frequency and Fermi velocity", "method": {"name": "r²SCAN+rVV10", "program": "The DFT code and BoltzTraP2 26.3.1", "known_error": "In our tests on 28 metals, its plasma frequencies missed the measured ones by 13% in the median and were mostly too high, most of all in the magnets Fe and FeSn, at 1.7 and 2.6 times the measured."}, "notes": ["BoltzTraP2 interpolated the bands from 116 irreducible k-points. The sums over the Fermi surface are at 300 K, without spin–orbit coupling. The plasma frequency is Drude's, unscreened. All electrons are taken to have one mean free path λ, which isn't calculated. Correlations that make electrons heavier are left out."], "values": {"plasma_frequency_eV": 2.54, "rms_fermi_velocity_1e5_m_per_s": 3.95, "resistivity_times_mean_free_path_1e-16_ohm_m2": 36.9, "lowest_plasma_frequency_eV": 1.86, "highest_plasma_frequency_eV": 2.82, "resistivity_times_mean_free_path_along_best_axis_1e-16_ohm_m2": 32.6, "resistivity_times_mean_free_path_along_worst_axis_1e-16_ohm_m2": 49.9}, "structure": {"cell": {"a": 6.783, "c": 7.09}, "sites": [["Si", "2c", "1/3", "2/3", 0], ["Si", "2e", 0, 0, 0.1613], ["Te", "6k", 0.3569, 0, 0.2565]], "relaxed_in": "r²SCAN+rVV10", "starting_structure": "a calculated one from the Alexandria database"}, "ground_state": {"method": "r²SCAN+rVV10", "program": "dft", "energy_above_hull_meV_per_atom": 97, "magnetic_order": "none"}, "notes_on_the_results": {"notes": ["The plasma frequency is 2.82 eV in the ab plane and 1.86 along c, with a root mean square of 2.54.", "The resistivity times λ is 32.6 × 10⁻¹⁶ Ω m² in the ab plane and 49.9 along c, with a harmonic mean of 36.9.", "The remaining notes are on the crystal's structure and ground state.", "The crystal lies 97 meV per atom above another structure of this formula, one from our own calculations in space group P1."]}, "run_times": {"this_property": ["r²SCAN+rVV10 single point with band energies, 3 runs (10 atoms, 192 k-points): from 7 s (bands at 44 k-points) to 18 s (bands at 320 k-points) on 16 vCPUs (AMD EPYC), summing to 34 s.", "BoltzTraP2, band interpolation and Boltzmann transport, 2 runs (10 atoms, 2 bands): 4 s (44 irreducible k-points) and 4 s (116 irreducible k-points) on 4 vCPUs (AMD EPYC).", "Together these used 9.6 vCPU-minutes."]}}